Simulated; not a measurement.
{"formula": "BaAgZn", "space_group": "P6_3/mmc", "property": "plasma frequency and Fermi velocity", "method": {"name": "r²SCAN", "program": "The DFT code and BoltzTraP2 26.3.1", "known_error": "In our tests on 28 metals, its plasma frequencies missed the measured ones by 13% in the median and were mostly too high, most of all in the magnets Fe and FeSn, at 1.7 and 2.6 times the measured."}, "notes": ["BoltzTraP2 interpolated the bands from 4200 irreducible k-points. The sums over the Fermi surface are at 300 K, without spin–orbit coupling. The plasma frequency is Drude's, unscreened. All electrons are taken to have one mean free path λ, which isn't calculated. Correlations that make electrons heavier are left out."], "values": {"plasma_frequency_eV": 4.72, "rms_fermi_velocity_1e5_m_per_s": 6.21, "resistivity_times_mean_free_path_1e-16_ohm_m2": 14.9, "lowest_plasma_frequency_eV": 3.92, "highest_plasma_frequency_eV": 5.07, "resistivity_times_mean_free_path_along_best_axis_1e-16_ohm_m2": 13.8, "resistivity_times_mean_free_path_along_worst_axis_1e-16_ohm_m2": 17.9}, "structure": {"cell": {"a": 4.708, "c": 9.036}, "sites": [["Ba", "2a", 0, 0, 0], ["Ag", "2c", "1/3", "2/3", 0.25], ["Zn", "2d", "1/3", "2/3", 0.75]], "relaxed_in": "r²SCAN", "starting_structure": "a calculated one from the Alexandria database"}, "ground_state": {"method": "r²SCAN", "program": "dft", "energy_above_hull_meV_per_atom": 19, "magnetic_order": "none"}, "notes_on_the_results": {"notes": ["The plasma frequency is 5.07 eV in the ab plane and 3.92 along c, with a root mean square of 4.72. On their own k-mesh, these sums have 0.64 states per eV and atom at the Fermi level.", "The resistivity times λ is 13.8 × 10⁻¹⁶ Ω m² in the ab plane and 17.9 along c, with a harmonic mean of 14.9."]}, "run_times": {"this_property": ["r²SCAN single point with band energies, 2 runs (6 atoms, 405 k-points): 10 s (bands at 42 k-points) and 14 s (bands at 120 k-points) on 4 vCPUs (AMD EPYC).", "r²SCAN single point with band energies, 11 runs (6 atoms, 405 k-points): from 7 s (bands at 320 k-points) to 19 s (bands at 1,400 k-points) on 16 vCPUs (AMD EPYC), summing to 2.2 min.", "BoltzTraP2, band interpolation and Boltzmann transport, 5 runs (6 atoms): from 6 s (5 bands, 42 irreducible k-points) to 22 s (6 bands, 1,617 irreducible k-points) on 4 vCPUs (AMD EPYC), summing to 56 s.", "BoltzTraP2, band interpolation and Boltzmann transport (6 atoms, 6 bands, 4,200 irreducible k-points): 2.5 min on 32 vCPUs (AMD EPYC).", "Together these used 2.0 vCPU-hours."]}}